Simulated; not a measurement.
{"formula": "CoNi15", "space_group": "P4/mmm", "property": "magnetic moments under pressure", "method": {"name": "r²SCAN, from cells of slightly less and more volume with the shape and atoms relaxed, at 0 K", "program": "dft", "known_error": "In our tests of r²SCAN on three strongly magnetic metals, the net moment's fall with pressure was within 12% of the measured one in two of them, but three times too small in YFe₂, and in 29 crystals whose d ln m/d ln V was 1 or more, another meta-GGA found no magnetic order in half, and typically differed by a factor of two in the rest."}, "notes": ["The remaining notes are on the crystal's structure and ground state.", "r²SCAN puts the magnetic metals Cr, Fe and Co too low in energy beside many of their compounds, so one that has been made can seem unstable, most of all where that element is among its competing phases.", "r²SCAN can give a metal moments that are too large, or that the real one lacks, and can choose the wrong order."], "values": {"log_moment_slope_with_log_volume": 0.56, "hydrostatic_bulk_modulus_GPa": 218}, "structure": {"cell": {"a": 4.923, "c": 6.963}, "sites": [["Co", "1a", 0, 0, 0], ["Ni", "1b", 0, 0, 0.5], ["Ni", "1c", 0.5, 0.5, 0], ["Ni", "1d", 0.5, 0.5, 0.5], ["Ni", "2e", 0, 0.5, 0.5], ["Ni", "2f", 0, 0.5, 0], ["Ni", "8r", 0.2499, 0.2499, 0.2496]], "relaxed_in": "r²SCAN", "starting_structure": "a guess, made by putting other elements into another crystal's structure, and relaxing or resizing it with learned potentials"}, "ground_state": {"method": "r²SCAN", "program": "dft", "energy_above_hull_meV_per_atom": 5, "magnetic_order": "ferromagnetic"}, "notes_on_the_results": {"notes": ["With 2% less and more volume (steps of 0.02 in ln V), and the shape and atoms relaxed, in the same magnetic order, the pressure changes by +4.57 and −4.13 GPa, which is a bulk modulus of 218 GPa. Each 1% of volume changes a by 0.34% and c by 0.33%.", "The integral of the spin density's size, which is 0.98 μB per atom, changes by −1.10% when squeezed and by +1.15% when stretched, so d ln m/d ln V is 0.56. The net moment changes by −0.093 and +0.100 μB per formula unit.", "The remaining notes are on the crystal's structure and ground state.", "The crystal's relaxation began in space group Pm-3m with 16 atoms in the primitive cell, and didn't keep that symmetry."]}, "run_times": {"this_property": ["r²SCAN relaxation in a fixed cell, 7 runs (32 atoms, 256 k-points, spin-polarised): from 43 s (1 step) to 2.8 min (2 steps) on 16 vCPUs, summing to 9.7 min."]}}